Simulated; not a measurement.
{"formula": "Fe5Co", "space_group": "P-3m1", "property": "plasma frequency and Fermi velocity", "method": {"name": "r²SCAN", "program": "The DFT code and BoltzTraP2 26.3.1", "known_error": "In our tests on 28 metals, its plasma frequencies missed the measured ones by 13% in the median and were mostly too high, most of all in the magnets Fe and FeSn, at 1.7 and 2.6 times the measured."}, "notes": ["BoltzTraP2 interpolated the bands from 6569 irreducible k-points. The sums over the Fermi surface are at 300 K, without spin–orbit coupling. The plasma frequency is Drude's, unscreened. All electrons are taken to have one mean free path λ, which isn't calculated. Correlations that make electrons heavier are left out.", "These are the figures of the magnetic order that is given, and can change much with that order.", "The remaining notes are on the crystal's structure and ground state.", "r²SCAN puts the magnetic metals Cr, Fe and Co too low in energy beside many of their compounds, so one that has been made can seem unstable, most of all where that element is among its competing phases.", "r²SCAN can give a metal moments that are too large, or that the real one lacks, and can choose the wrong order."], "caution": "The crystal's structure or ground state is in some doubt; see the notes after the results.", "structure": {"cell": {"a": 4.032, "c": 4.921}, "sites": [["Fe", "1a", 0, 0, 0], ["Fe", "2d", "1/3", "2/3", 0.1607], ["Fe", "2d", "1/3", "2/3", 0.6619], ["Co", "1b", 0, 0, 0.5]], "relaxed_in": "r²SCAN", "starting_structure": "a calculated one from the Alexandria database"}, "values": {"plasma_frequency_eV": 5.97, "rms_fermi_velocity_1e5_m_per_s": 4.79, "resistivity_times_mean_free_path_1e-16_ohm_m2": 9.21, "lowest_plasma_frequency_eV": 5.97, "highest_plasma_frequency_eV": 5.97, "resistivity_times_mean_free_path_along_best_axis_1e-16_ohm_m2": 9.13, "resistivity_times_mean_free_path_along_worst_axis_1e-16_ohm_m2": 9.36, "spin_polarisation_of_current_percent": 58}, "ground_state": {"method": "r²SCAN", "program": "dft", "energy_above_hull_meV_per_atom": 12, "magnetic_order": "ferromagnetic"}, "notes_on_the_results": {"notes": ["The plasma frequency is 5.97 eV in the ab plane and 5.97 along c, with a root mean square of 5.97.", "The resistivity times λ is 9.13 × 10⁻¹⁶ Ω m² in the ab plane and 9.36 along c, with a harmonic mean of 9.21.", "The mean plasma frequency is 5.30 eV for the majority spin and 2.75 eV for the minority spin, which add in squares. In these sums the two spins have 0.13 and 0.56 states per eV and atom, with root-mean-square velocities of 9.91 and 2.44 × 10⁵ m/s. With one relaxation time, the current's spin polarisation is 58%, in favour of the majority spin.", "The remaining notes are on the crystal's structure and ground state.", "Another structure of this formula, one from Alexandria in space group Cmmm, lies 7 meV per atom below the crystal."]}, "run_times": {"this_property": ["r²SCAN single point with band energies, 24 runs (6 atoms, 1,152 k-points, spin-polarised): from 9 s (bands at 131 k-points) to 17 s (bands at 547 k-points) on 16 vCPUs (AMD EPYC), summing to 5.4 min.", "BoltzTraP2, band interpolation and Boltzmann transport, 4 runs (6 atoms): from 20 s (10 bands, 366 irreducible k-points) to 56 s (12 bands, 2,206 irreducible k-points) on 4 vCPUs (AMD EPYC), summing to 2.1 min.", "BoltzTraP2, band interpolation and Boltzmann transport (6 atoms, 12 bands, 6,569 irreducible k-points): 2.8 min on 32 vCPUs (AMD EPYC).", "Together these used 3.1 vCPU-hours."]}}